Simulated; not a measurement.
{"formula": "CsNa2BSe3", "space_group": "Pmmn", "property": "band gap", "method": {"name": "HSE06, without phonons or spin–orbit coupling, but for the values that name the coupling", "program": "dft", "known_error": "In our tests on 150 semiconductors to which it gave 1 to 4 eV, HSE06 missed the measured gap by 0.3 eV on average, and was up to about 1 eV too narrow in ionic ones."}, "notes": ["Coordinates of k are in the reciprocal axes of the conventional cell."], "structure": {"origin_choice": 2, "cell": {"a": 7.325, "b": 7.61, "c": 7.05}, "sites": [["Cs", "2a", 0.25, 0.25, 0.1046], ["Na", "4e", 0.25, 0.5295, 0.6257], ["B", "2b", 0.25, 0.75, 0.2283], ["Se", "2b", 0.25, 0.75, 0.9529], ["Se", "4f", 0.52, 0.25, 0.6274]], "relaxed_in": "r²SCAN+rVV10", "starting_structure": "a calculated one, made by putting other elements into a structure from the Materials Project or the Crystallography Open Database and relaxing it with the learned potential PET-OMat"}, "values": {"band_gap_eV": 2.87, "gap_type": "indirect", "valence_top_at": "zone-boundary point k = (0, 0, 0.5)", "conduction_bottom_at": "Γ", "least_direct_gap_eV": 2.95, "least_direct_gap_at": "zone-boundary point k = (0, 0, 0.5)", "band_gap_with_spin_orbit_eV": 2.86}, "ground_state": {"method": "r²SCAN+rVV10", "program": "dft", "energy_above_hull_meV_per_atom": 6, "band_gap_eV": 2.3, "magnetic_order": "none"}, "notes_on_the_results": {"notes": ["The gap with spin–orbit coupling is HSE06's, less the 0.01 eV that the coupling takes from the gap in r²SCAN on this structure."]}, "run_times": {"this_property": ["HSE06 single point with band energies (14 atoms, 36 k-points, bands at 5 k-points): 21 s on 16 vCPUs (AMD EPYC).", "r²SCAN single point, 2 runs (14 atoms): 11 s (36 k-points) and 23 s (96 k-points) on 4 vCPUs (Intel Xeon).", "r²SCAN single point with band energies (14 atoms, 36 k-points, bands at 35 k-points): 8 s on 16 vCPUs (AMD EPYC).", "r²SCAN single point with band energies (14 atoms, 36 k-points, bands at 8 k-points): 15 s on 4 vCPUs (Intel Xeon).", "r²SCAN+SOC single point with band energies (14 atoms, 36 k-points, with a search for the band edges over many further k-points): 13 s on 16 vCPUs (AMD EPYC).", "Together these used 14 vCPU-minutes.", "Of these, the runs added for a study of the band edges with spin–orbit coupling (methods run: r²SCAN, r²SCAN+SOC) used 8.9 vCPU-minutes.", "A calculation may also rest on runs that weren't added for it."]}}